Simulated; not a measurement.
{"series": "Zn on In's site in In2O3, at each charge, as a scatterer of heat", "what_changes": "the charge", "about": "These values are gathered from the members' own records, and the series may have further members that aren't given here. A pair of members is compared in the methods that have both. The methods disagree on it if two put it in opposite orders, each by more than any stated margin, and it's otherwise too close to tell if one is within that margin. Signs are counted likewise. A percentage is null where the mean size is within the margin. Agreement between methods doesn't show that they're right.", "quantities": [{"quantity": "the thermal resistivity that 1e20 defects per cm³ add at 300 K, in m K/kW", "methods_and_checks": ["Each value is from VASP's force constants in that method, our T-matrix for one defect, and phono3py's Boltzmann equation, with our own sum over the three lowest branches. HSE06 and PBEsol take part of their force constants from r²SCAN, so the three aren't independent. Scattering by free carriers is left out, and for dopants that give them the measured added resistivity is typically four times r²SCAN's. For other impurities r²SCAN's is typically off by a factor of 1.6, either way. Both missed our pass mark of 1.5. Defects nearly always lower the conductivity, so the tally of signs says little here."], "members": [{"member": "a charge of +3", "note": "It's rough in r²SCAN and HSE06, for a reason that its own record gives. It's at 24d (0.2838, 0, 0.25).", "r²SCAN": 65.5, "HSE06": 41.8}, {"member": "a charge of 0", "note": "It's at 24d (0.2838, 0, 0.25).", "r²SCAN": 6.46, "HSE06": 19.8, "PBEsol": 6.82}, {"member": "a charge of −1", "note": "It's at 24d (0.2838, 0, 0.25).", "r²SCAN": 3.64, "HSE06": 3.22, "PBEsol": 3.33}], "agreement": {"all methods": {"on_each_member's_sign": {"agree": 3, "disagree": 0}, "on_each_pair's_order": {"agree": 3, "disagree": 0}}, "HSE06 against r²SCAN": {"on_each_member's_sign": {"agree": 3, "disagree": 0}, "on_each_pair's_order": {"agree": 3, "disagree": 0}, "mean_difference": -3.59, "mean_absolute_difference_as_percent_of_the_mean_size": 49.6, "mean_absolute_difference_in_changes_between_members_as_percent_of_their_mean_size": 59.9}, "PBEsol against r²SCAN": {"on_each_member's_sign": {"agree": 2, "disagree": 0}, "on_each_pair's_order": {"agree": 1, "disagree": 0}, "mean_difference": 0.025, "mean_absolute_difference_as_percent_of_the_mean_size": 6.6, "mean_absolute_difference_in_changes_between_members_as_percent_of_their_mean_size": 23.8}}}, {"quantity": "the fall in the conductivity, as a mean over directions, at 300 K with 1e20 defects per cm³, in per cent", "methods_and_checks": ["Each value is from VASP's force constants in that method, our T-matrix for one defect, and phono3py's Boltzmann equation, with our own sum over the three lowest branches. HSE06 and PBEsol take part of their force constants from r²SCAN, so the three aren't independent. Scattering by free carriers is left out, and for dopants that give them the measured added resistivity is typically four times r²SCAN's. For other impurities r²SCAN's is typically off by a factor of 1.6, either way. Both missed our pass mark of 1.5. Defects nearly always lower the conductivity, so the tally of signs says little here."], "members": [{"member": "a charge of +3", "note": "It's rough in r²SCAN and HSE06, for a reason that its own record gives. It's at 24d (0.2838, 0, 0.25).", "r²SCAN": 45.8, "HSE06": 33.9}, {"member": "a charge of 0", "note": "It's at 24d (0.2838, 0, 0.25).", "r²SCAN": 7.7, "HSE06": 19.6, "PBEsol": 7.7}, {"member": "a charge of −1", "note": "It's at 24d (0.2838, 0, 0.25).", "r²SCAN": 4.5, "HSE06": 3.8, "PBEsol": 3.9}], "agreement": {"margin": 1.0, "all methods": {"on_each_member's_sign": {"agree": 3, "disagree": 0}, "on_each_pair's_order": {"agree": 3, "disagree": 0}}, "HSE06 against r²SCAN": {"on_each_member's_sign": {"agree": 3, "disagree": 0}, "on_each_pair's_order": {"agree": 3, "disagree": 0}, "mean_difference": -0.233, "mean_absolute_difference_as_percent_of_the_mean_size": 42.2, "mean_absolute_difference_in_changes_between_members_as_percent_of_their_mean_size": 57.6}, "PBEsol against r²SCAN": {"on_each_member's_sign": {"agree": 2, "disagree": 0}, "on_each_pair's_order": {"agree": 1, "disagree": 0}, "mean_difference": -0.3, "mean_absolute_difference_as_percent_of_the_mean_size": 4.9, "mean_absolute_difference_in_changes_between_members_as_percent_of_their_mean_size": 18.8}}}, {"quantity": "the guest's mean stiffness against being moved alone, as a change in per cent from that of the atom that it replaces", "methods_and_checks": ["Each value is from VASP's force constants in that method, our T-matrix for one defect, and phono3py's Boltzmann equation, with our own sum over the three lowest branches. HSE06 and PBEsol take part of their force constants from r²SCAN, so the three aren't independent. Scattering by free carriers is left out, and for dopants that give them the measured added resistivity is typically four times r²SCAN's. For other impurities r²SCAN's is typically off by a factor of 1.6, either way. Both missed our pass mark of 1.5."], "members": [{"member": "a charge of +3", "note": "It's rough in r²SCAN and HSE06, for a reason that its own record gives. It's at 24d (0.2838, 0, 0.25).", "r²SCAN": -26.0, "HSE06": -22.0}, {"member": "a charge of 0", "note": "It's at 24d (0.2838, 0, 0.25).", "r²SCAN": -51.0, "HSE06": -58.0, "PBEsol": -50.0}, {"member": "a charge of −1", "note": "It's at 24d (0.2838, 0, 0.25).", "r²SCAN": -59.0, "HSE06": -59.0, "PBEsol": -58.0}], "agreement": {"margin": 2.0, "all methods": {"on_each_member's_sign": {"agree": 3, "disagree": 0}, "on_each_pair's_order": {"agree": 2, "disagree": 0, "too_close_to_tell": 1}}, "HSE06 against r²SCAN": {"on_each_member's_sign": {"agree": 3, "disagree": 0}, "on_each_pair's_order": {"agree": 2, "disagree": 0, "too_close_to_tell": 1}, "mean_difference": -1.0, "mean_absolute_difference_as_percent_of_the_mean_size": 8.1, "mean_absolute_difference_in_changes_between_members_as_percent_of_their_mean_size": 33.3}, "PBEsol against r²SCAN": {"on_each_member's_sign": {"agree": 2, "disagree": 0}, "on_each_pair's_order": {"agree": 1, "disagree": 0}, "mean_difference": 1.0, "mean_absolute_difference_as_percent_of_the_mean_size": 1.8, "mean_absolute_difference_in_changes_between_members_as_percent_of_their_mean_size": 0.0}}}]}